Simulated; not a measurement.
{"formula": "La3IrSn", "space_group": "Pnma", "property": "electric field gradients and quadrupole couplings", "method": {"name": "r²SCAN", "program": "dft", "known_error": "These runs use's own PAW data, which differ from the ground state's."}, "notes": ["The gradients are for atoms at rest. Vzz is the tensor's principal value of largest size. A coupling is the size of eQVzz/h, for the isotope's tabulated quadrupole moment Q (Stone, IAEA, INDC(NDS)-0833, 2021). A site's number counts its element's sites in the structure's order.", "Spin–orbit coupling is left out, which can move the gradients at and beside Ir and Sn. In our tests it moved some heavy elements' by next to nothing, and Bi's in Bi₂Se₃ by over half.", "At La1, La2, La3 and Sn, a coarser mesh of k-points may change the gradient by up to a quarter, or by 0.04 × 10²¹ V/m² where it is small."], "values": {"sites": {"La1": {"Vzz_1e21_V_per_m2": 4.62, "asymmetry": 0.43, "isotope": "139La", "quadrupole_coupling_size_MHz": 23.0, "highest_NQR_line_MHz": 4.84}, "La2": {"Vzz_1e21_V_per_m2": 14.5, "asymmetry": 0.3, "isotope": "139La", "quadrupole_coupling_size_MHz": 72.1, "highest_NQR_line_MHz": 15.3}, "La3": {"Vzz_1e21_V_per_m2": 16.9, "asymmetry": 0.21, "isotope": "139La", "quadrupole_coupling_size_MHz": 83.9, "highest_NQR_line_MHz": 17.9}, "Ir": {"Vzz_1e21_V_per_m2": 30.5, "asymmetry": 0.21, "Vzz_axis": "towards a neighbouring La", "isotope": "191Ir", "quadrupole_coupling_size_MHz": 602, "highest_NQR_line_MHz": 303}, "Sn": {"Vzz_1e21_V_per_m2": 3.81, "asymmetry": 0.67}}}, "structure": {"cell": {"a": 8.599, "b": 4.689, "c": 15.384}, "sites": [["La", "4c", 0.0232, 0.25, 0.1068], ["La", "4c", 0.1464, 0.25, 0.5076], ["La", "4c", 0.3135, 0.25, 0.7877], ["Ir", "4c", 0.1736, 0.25, 0.9419], ["Sn", "4c", 0.4062, 0.25, 0.1747]], "relaxed_in": "r²SCAN", "starting_structure": "a calculated one from the Alexandria database"}, "ground_state": {"method": "r²SCAN", "program": "dft", "energy_above_hull_meV_per_atom": 0, "magnetic_order": "none"}, "notes_on_the_results": {"notes": ["By Löwdin's projections in the DFT code, Ir's d orbitals hold 8.07 electrons, and dxy + dx²−y² − (dxz + dyz)/2 − dz² is +0.08, with z along the axis of Vzz. These counts move charge from anions to cations, so they compare only between sites with like neighbours, and to about 0.03 electron. A positive imbalance makes Vzz more positive, but uneven p orbitals, which aren't counted, often outweigh it.", "The gradient at Ir is less sure than the known error says."]}, "run_times": {"this_property": ["r²SCAN single point with electric field gradients (20 atoms, 300 k-points): 4.3 min on 4 vCPUs (Intel Xeon).", "r²SCAN single point with electric field gradients on a coarser k-mesh as a check (20 atoms, 162 k-points): 4.0 min on 4 vCPUs (Intel Xeon).", "r²SCAN single point (20 atoms, 162 k-points): 70 s on 16 vCPUs (Intel Xeon).", "Together these used 52 vCPU-minutes."]}}